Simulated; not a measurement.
{"formula": "Cs4P2Se6·4H2O", "space_group": "Pnnm", "property": "electric field gradients and quadrupole couplings", "method": {"name": "r²SCAN", "program": "dft", "known_error": "In our tests on 74 crystals, 83 quadrupole couplings of various elements lay typically 10% from the measured ones, and within 25% four times in five, though small ones can be far off."}, "notes": ["The gradients are for atoms at rest. Vzz is the tensor's principal value of largest size. A coupling is the size of eQVzz/h, for the isotope's tabulated quadrupole moment Q (Stone, IAEA, INDC(NDS)-0833, 2021). A site's number counts its element's sites in the structure's order.", "Our tests had no ²H. Where water or a CH₃, NH₃ or NH₄ group turns, a measured coupling is an average, and can be far smaller.", "The remaining notes are on the crystal's structure and ground state.", "The gap in r²SCAN is typically 20 to 30% too narrow, by our tests."], "caution": "Some of these results are doubtful; see the notes after them.", "structure": {"cell": {"a": 10.111, "b": 12.689, "c": 7.892}, "sites": [["Cs", "2a", 0, 0, 0], ["Cs", "2b", 0, 0, 0.5], ["Cs", "4g", 0.1137, 0.3271, 0], ["H", "8h", 0.083, 0.7527, 0.3], ["H", "8h", 0.1716, 0.8206, 0.1855], ["P", "4g", 0.3871, 0.9913, 0], ["O", "8h", 0.0909, 0.8238, 0.2544], ["Se", "4g", 0.3549, 0.8198, 0], ["Se", "8h", 0.1851, 0.5675, 0.2699]], "relaxed_in": "r²SCAN", "starting_structure": "a calculated one from the Materials Project"}, "values": {"sites": {"Cs1": {"Vzz_1e21_V_per_m2": -2.16, "asymmetry": 0.74, "isotope": "133Cs", "quadrupole_coupling_size_MHz": 0.179, "highest_NQR_line_MHz": 0.036}, "Cs2": {"Vzz_1e21_V_per_m2": -8.98, "asymmetry": 0.74, "isotope": "133Cs", "quadrupole_coupling_size_MHz": 0.745, "highest_NQR_line_MHz": 0.15}, "Cs3": {"Vzz_1e21_V_per_m2": -3.25, "asymmetry": 0.67, "isotope": "133Cs", "quadrupole_coupling_size_MHz": 0.27, "highest_NQR_line_MHz": 0.055}, "H1": {"Vzz_1e21_V_per_m2": 3.85, "asymmetry": 0.09, "isotope": "2H", "quadrupole_coupling_size_MHz": 0.266, "highest_NQR_line_MHz": 0.206}, "H2": {"Vzz_1e21_V_per_m2": 3.53, "asymmetry": 0.13, "isotope": "2H", "quadrupole_coupling_size_MHz": 0.244, "highest_NQR_line_MHz": 0.191}, "P": {"Vzz_1e21_V_per_m2": 0.47, "asymmetry": 0.23}, "O": {"Vzz_1e21_V_per_m2": -13.8, "asymmetry": 0.85, "Vzz_axis": "at 89° to the line to its nearest atom, an H", "isotope": "17O", "quadrupole_coupling_size_MHz": 8.52, "highest_NQR_line_MHz": 2.31}, "Se1": {"Vzz_1e21_V_per_m2": 46.9, "asymmetry": 0.13}, "Se2": {"Vzz_1e21_V_per_m2": 48.4, "asymmetry": 0.13}}}, "ground_state": {"method": "r²SCAN", "program": "dft", "energy_above_hull_meV_per_atom": 0, "magnetic_order": "none"}, "notes_on_the_results": {"notes": ["By Löwdin's projections, O's p orbital along the axis of Vzz holds 1.90 electrons, and the two across it 1.55 each on average. These counts move charge from anions to cations, so they compare only between sites with like neighbours, and to about 0.03 electron. In our tests such counts followed large changes of a gradient, but not always those of about 10%.", "Where the asymmetry is near 1, Vzz's sign and axis say little."]}, "run_times": {"this_property": ["r²SCAN single point with electric field gradients (48 atoms, 54 k-points): 24 s on 16 vCPUs (AMD EPYC).", "r²SCAN single point (48 atoms, 54 k-points): 51 s on 16 vCPUs (AMD EPYC).", "Together these used 20 vCPU-minutes."]}}